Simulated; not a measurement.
{"material": "amorphous Hf₈₃La₁₇ oxynitride with 31% N", "family": "amorphous high-κ oxides", "design": {"base": "Hf", "second": "La", "second_percent": 17, "third": null, "third_percent": 0, "fourth": null, "fourth_percent": 0, "nitrogen": 31}, "nominal_atomic_percent": {"Hf": 31.23, "La": 6.4, "N": 19.34, "O": 43.04}, "method": "One cell of this glass, which learned potentials quenched from the melt and DFT then relaxed. One cell's values scatter about the glass's. Springs kept the hot anions from pairing. So fast a quench leaves more disorder than a real glass has, and the composition may really crystallise or unmix. VASP then calculated the cells in r²SCAN+rVV10 at one k-point, without spin. A cell counts as relaxed if no force is over 0.15 eV/Å. A learned potential proposes how the ions follow a strain or a field, and directions in which it slides are pinned. That can leave one cell's modulus a fifth too high. The moduli are Voigt's averages, an upper bound. Neighbours are counted within 1.32 times the cation's usual distance to its three nearest anions, and their means are over the cations. The mean bond length averages each kind of bond's median. The formation energy is from the elements' crystals and molecules, whose runs had their own cutoff and k-meshes, with no correction. The electrons' responses are plain r²SCAN's. The spectrum is of independent electrons on a finer mesh, with the empty bands raised by HSE06's shift. Tauc's line is fitted where α is 30,000 to 200,000 per cm, and no gap is given where it ends well below the cells' lowest transitions. The index is at 633 nm, from ε∞ in a finite field, with that spectrum's dispersion.", "check_against_measurements": {"summary": "Against measurements on dense films and bulk glasses of oxides and oxynitrides, this method's mean error, and its root-mean-square error in a change, were: density 1% low and 5% (45 cases); Young's modulus 18% low and 21% (29 cases); index 1% high and 3% (34 cases); dielectric constant κ 3% low and 37% (76 cases); Tauc gap 13% low and 23% (31 cases, and 1 with no value). Over amorphous materials of all sorts, they were 1% high and 2% for 50 bond lengths, and 1% high and 13% for 53 coordination numbers. No formation energy or thermal conductivity was compared.", "properties": {"density": {"bar": "met", "least_change_taken_as_resolved": "12%"}, "Young's modulus": {"bar": "missed, with an error in a change of 21% (23% among films), against a bar of 11% and 64% for predicting no change", "least_change_taken_as_resolved": "26%"}, "refractive index": {"bar": "missed, with an error in a change of 4.1% among films, against a bar of 3.5% and 19% for predicting no change", "least_change_taken_as_resolved": "7%"}, "dielectric constant κ": {"bar": "missed, with an error in a change of 37% (45% among films), against a bar of 15% and 90% for predicting no change", "least_change_taken_as_resolved": "57%"}, "Tauc gap": {"bar": "missed, with an error in a change of 23%, against a bar of 9% and 39% for predicting no change", "least_change_taken_as_resolved": "26%"}, "mean bond length": {"bar": "missed, with an error in a change of 2.7% among films, against a bar of 2% and 22% for predicting no change", "least_change_taken_as_resolved": "4%"}, "mean coordination number": {"bar": "missed, with an error in a change of 13% (15% among films), against a bar of 10% and 69% for predicting no change", "least_change_taken_as_resolved": "17%"}}}, "atoms_in_the_cell": {"Hf": 31, "La": 7, "N": 19, "O": 44}, "density_g_per_cm3": 9.174, "youngs_modulus_gpa": 155.392, "mean_coordination": 6.132, "mean_bond_length_angstrom": 2.205, "formation_energy_ev_per_atom": -3.117, "static_dielectric_constant": 23.613, "refractive_index": 2.315, "tauc_gap_ev": 3.285, "bulk_modulus_gpa": 133.21, "shear_modulus_gpa": 59.511, "electronic_dielectric_constant": 5.093, "hse06_gap_between_levels_at_gamma_ev": 3.364, "failures": [], "structure_from_the_learned_potential": {"cubic_cell_side_angstrom": 11.083, "positions_angstrom": {"Hf": [[1.869, 0.211, 8.953], [6.749, 9.096, 5.18], [4.105, 10.295, 3.263], [4.862, 3.166, 1.339], [6.267, 7.451, 2.36], [10.16, 2.753, 8.768], [9.21, 7.173, 4.49], [0.84, 10.113, 3.862], [9.151, 8.946, 1.88], [10.771, 5.77, 9.877], [9.652, 1.824, 1.911], [7.766, 3.381, 10.792], [4.065, 10.479, 7.069], [2.349, 3.669, 9.578], [3.493, 7.01, 4.11], [4.684, 1.644, 9.17], [1.448, 8.25, 6.129], [2.214, 0.777, 0.996], [7.745, 7.128, 10.416], [6.291, 4.908, 4.302], [2.088, 7.609, 9.005], [0.596, 5.182, 6.624], [3.91, 4.926, 6.872], [9.6, 8.21, 7.383], [4.855, 9.098, 10.906], [4.846, 5.662, 10.289], [9.77, 3.391, 4.785], [9.348, 5.647, 1.816], [6.765, 0.46, 1.102], [6.924, 10.327, 8.457], [5.95, 7.266, 7.578]], "La": [[6.092, 1.682, 4.953], [9.725, 0.313, 6.161], [2.293, 2.061, 5.604], [1.294, 7.794, 1.305], [8.163, 4.847, 7.32], [1.409, 4.104, 2.23], [9.847, 10.734, 10.253]], "N": [[5.641, 5.846, 6.113], [7.935, 7.648, 6.272], [10.611, 8.799, 5.454], [2.315, 8.765, 4.136], [0.469, 7.125, 7.514], [8.833, 5.172, 10.903], [8.922, 10.008, 8.053], [5.522, 7.142, 0.381], [5.602, 1.812, 11.058], [10.401, 4.696, 8.154], [2.346, 9.38, 7.686], [9.883, 2.622, 6.618], [3.155, 1.143, 7.645], [5.147, 8.576, 3.829], [5.642, 9.165, 6.935], [2.555, 6.311, 5.851], [7.803, 5.924, 3.468], [2.774, 1.684, 10.222], [10.24, 7.307, 2.714]], "O": [[1.885, 5.67, 9.513], [4.397, 3.775, 8.738], [5.907, 0.865, 7.638], [4.14, 6.637, 8.444], [0.77, 3.824, 4.768], [8.761, 11.037, 1.583], [6.597, 5.89, 9.064], [8.007, 7.205, 1.333], [6.49, 8.514, 9.383], [0.083, 0.92, 8.514], [2.266, 0.22, 3.077], [4.316, 3.413, 5.647], [9.071, 8.721, 10.958], [6.094, 4.457, 0.264], [7.944, 8.68, 3.52], [6.319, 9.495, 1.251], [7.388, 11.05, 10.236], [7.459, 10.902, 5.364], [3.115, 8.102, 10.652], [11.019, 9.793, 2.094], [4.152, 0.126, 5.163], [5.019, 6.009, 3.111], [9.655, 1.533, 3.917], [3.48, 4.422, 0.184], [7.641, 3.597, 5.2], [3.102, 2.456, 1.96], [9.113, 6.936, 8.897], [9.914, 5.491, 5.482], [8.078, 3.074, 8.835], [9.448, 2.049, 10.762], [0.849, 0.25, 5.429], [5.617, 0.522, 2.852], [9.971, 3.836, 2.58], [5.645, 3.344, 3.177], [1.261, 10.574, 10.76], [0.209, 5.65, 0.876], [2.042, 3.892, 7.422], [7.695, 2.368, 1.55], [0.521, 1.745, 1.514], [0.463, 7.733, 10.173], [3.7, 10.232, 1.204], [2.367, 6.233, 2.695], [0.46, 3.563, 10.118], [4.597, 10.493, 9.335]]}}, "structure_relaxed_by_dft": {"cubic_cell_side_angstrom": 11.061, "positions_angstrom": {"Hf": [[1.855, 0.217, 8.921], [6.747, 9.099, 5.167], [4.063, 10.238, 3.281], [4.822, 3.205, 1.33], [6.287, 7.407, 2.381], [10.115, 2.766, 8.764], [9.213, 7.165, 4.489], [0.816, 10.097, 3.854], [9.12, 8.94, 1.878], [10.75, 5.775, 9.855], [9.635, 1.832, 1.911], [7.701, 3.374, 10.77], [4.065, 10.471, 7.065], [2.325, 3.656, 9.549], [3.5, 6.98, 4.124], [4.691, 1.66, 9.157], [1.43, 8.256, 6.118], [2.21, 0.753, 0.996], [7.715, 7.115, 10.411], [6.244, 4.876, 4.292], [2.107, 7.595, 8.983], [0.615, 5.16, 6.586], [3.897, 4.899, 6.861], [9.572, 8.194, 7.385], [4.886, 9.077, 10.893], [4.773, 5.72, 10.275], [9.748, 3.38, 4.769], [9.328, 5.63, 1.815], [6.753, 0.471, 1.121], [6.911, 10.32, 8.451], [5.912, 7.263, 7.549]], "La": [[6.071, 1.67, 4.931], [9.734, 0.33, 6.183], [2.291, 2.038, 5.558], [1.306, 7.789, 1.319], [8.161, 4.871, 7.301], [1.404, 4.109, 2.211], [9.846, 10.723, 10.267]], "N": [[5.566, 5.871, 6.056], [7.911, 7.603, 6.268], [10.566, 8.808, 5.43], [2.318, 8.743, 4.112], [0.459, 7.128, 7.486], [8.794, 5.157, 10.881], [8.917, 9.991, 8.06], [5.595, 7.132, 0.39], [5.583, 1.834, 0.004], [10.383, 4.699, 8.135], [2.344, 9.374, 7.683], [9.891, 2.637, 6.611], [3.159, 1.163, 7.627], [5.145, 8.529, 3.845], [5.655, 9.174, 6.925], [2.519, 6.28, 5.844], [7.775, 5.906, 3.462], [2.775, 1.672, 10.209], [10.236, 7.309, 2.714]], "O": [[1.857, 5.645, 9.408], [4.374, 3.777, 8.727], [5.893, 0.877, 7.62], [4.11, 6.612, 8.384], [0.783, 3.812, 4.729], [8.744, 11.021, 1.602], [6.561, 5.908, 9.027], [8.023, 7.197, 1.337], [6.468, 8.512, 9.365], [0.059, 0.927, 8.509], [2.245, 0.232, 3.094], [4.336, 3.401, 5.613], [9.06, 8.708, 10.937], [6.035, 4.478, 0.235], [7.93, 8.647, 3.523], [6.338, 9.476, 1.248], [7.358, 11.043, 10.232], [7.479, 10.898, 5.361], [3.228, 7.921, 10.625], [11.011, 9.778, 2.062], [4.142, 0.125, 5.153], [5.003, 5.969, 3.07], [9.69, 1.509, 3.923], [3.415, 4.445, 0.179], [7.631, 3.596, 5.193], [3.071, 2.447, 1.946], [9.103, 6.919, 8.891], [9.909, 5.471, 5.456], [8.035, 3.087, 8.808], [9.404, 2.054, 10.743], [0.897, 0.183, 5.484], [5.603, 0.469, 2.867], [9.947, 3.818, 2.578], [5.64, 3.31, 3.152], [1.278, 10.517, 10.71], [0.196, 5.653, 0.872], [2.036, 3.856, 7.384], [7.683, 2.376, 1.549], [0.503, 1.698, 1.458], [0.5, 7.73, 10.156], [3.666, 10.15, 1.218], [2.369, 6.209, 2.697], [0.441, 3.579, 10.115], [4.611, 10.479, 9.322]]}}, "run_times": ["melt and quench on the learned potential PET-MAD-S 1.6 (with VASP's single points, to correct its pressure), 6 runs (101 atoms): 7,270 to 12,261 s each on 4 vCPUs (AMD EPYC).", "r²SCAN+rVV10 relaxation in VASP, 6 runs (101 atoms): 963 to 2,124 s each on 16 vCPUs (AMD EPYC).", "r²SCAN response to a field in VASP, 4 runs (101 atoms): 2,807 to 7,170 s each on 16 vCPUs (AMD EPYC).", "r²SCAN+rVV10 force constants in VASP, 4 runs (101 atoms): 1,090 to 1,402 s each on 16 vCPUs (AMD EPYC).", "r²SCAN+rVV10 elastic constants in VASP, 6 runs (101 atoms): 1,760 to 4,126 s each on 16 vCPUs (AMD EPYC, Intel Xeon).", "HSE06 levels in VASP, 4 runs (101 atoms): 339 to 623 s each on 16 vCPUs (AMD EPYC, Intel Xeon).", "r²SCAN optical spectrum in VASP, 4 runs (101 atoms): 1,277 to 1,384 s each on 16 vCPUs (AMD EPYC)."]}